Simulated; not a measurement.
{"formula": "K7PbBi2B15O30", "space_group": "R32", "property": "surface energy and band edges", "of": {"face": "(0 2 -2 1)", "terminations": ["O (out of KO5), with B at 1.04 Å, BiO (out of BiO3) at 1.44 Å, half a plane of O at 1.68 Å, BO2 at 2.42 Å, O at 2.54 Å, O at 2.63 Å, K at 2.72 Å, K2B at 2.85 Å, K at 2.99 Å, O at 3.08 Å, O at 3.17 Å, BO (out of BO2) at 3.27 Å and B at 3.49 Å beneath it as cut", "O (out of BO2), with B at 1.11 Å, B at 1.19 Å, O at 1.41 Å, half a plane of O at 1.56 Å, 2 O (out of BiO3) at 1.98 Å, 2 B at 2.61 Å, KO5 at 2.92 Å, KPbB2 at 3.17 Å, KO4 (out of KO5) at 3.44 Å and 2 B at 3.73 Å beneath it as cut"]}, "method": {"name": "r²SCAN on a slab", "program": "dft"}, "notes": ["The cut isn't flat, but goes round some atoms.", "The cut breaks 12.3 K–O (2.75 to 3.54 Å), 3.4 Bi–O (2.34 to 2.37 Å), 2.1 Pb–O (2.57 Å) and 0.7 B–O (1.34 Å) bonds per nm², for the two new faces together.", "The slab's two sides differ, so its energy and stress are their means, and any pair of numbers is in the order of the terminations.", "The slab is bare and stoichiometric. A learned potential (PET-OMat) chose its cut.", "The values leave out spin–orbit coupling.", "The remaining notes are on the crystal's structure and ground state.", "With spin–orbit coupling a gap in r²SCAN is usually too narrow, so it needn't be nearer the real one than the gap without."], "caution": "Some of these results are doubtful; see the notes after them.", "values": {"mean_surface_energy_J_per_m2": null, "ionisation_energy_eV": null, "electron_affinity_eV": null}, "structure": {"cell": {"a": 13.327, "c": 15.397}, "sites": [["K", "3a", 0, 0, 0], ["K", "9d", 0.4878, 0, 0], ["K", "9e", 0.4721, 0, 0.5], ["Pb", "3b", 0, 0, 0.5], ["Bi", "6c", 0, 0, 0.265], ["B", "9d", 0.7485, 0, 0], ["B", "18f", 0.083, 0.557, 0.2839], ["B", "18f", 0.0971, 0.5634, 0.7993], ["O", "18f", 0.0094, 0.8186, 0.0771], ["O", "18f", 0.0185, 0.4952, 0.2117], ["O", "18f", 0.034, 0.5974, 0.3432], ["O", "18f", 0.0493, 0.1434, 0.6265], ["O", "18f", 0.0579, 0.1766, 0.1958]], "relaxed_in": "r²SCAN", "starting_structure": "a calculated one from the Materials Cloud three-dimensional crystals database, as copied in the data set Massive Atomic Diversity", "slab": {"atoms": 165, "thickness_A": 16.2, "surface_cell": {"a": 12.83, "b": 12.83, "gamma": 117.4}}}, "ground_state": {"method": "r²SCAN", "program": "dft", "energy_above_hull_meV_per_atom": 19, "magnetic_order": "none"}, "notes_on_the_results": {"notes": ["As cut, the slab has an electric field inside, from a polar cut or from charge that passes between its sides, and it wasn't relaxed. Another termination of this face needn't have one. Such a field tilts a slab's levels, and makes its energy depend on its thickness. So its figures are unreliable, and none is given as a value.", "The remaining notes are on the crystal's structure and ground state.", "The ground state's band edges weren't searched for again with spin–orbit coupling, so its gap with that may be too wide.", "Without spin–orbit coupling, a wide gap in r²SCAN of an oxide of Bi is typically within about 10% of the measured edge of absorption."], "on_the_method": {"known_error": "None applies, since it gives no value."}}, "run_times": {"this_property": ["The learned potential PET-OMat, first guess at the structure, which DFT may not use (55 atoms): 17 s on 4 vCPUs (AMD EPYC).", "The learned potential PET-OMat, screening and relaxations of candidate slabs, 7 runs: from 9 s (at most 128 atoms) to 26 min (at most 200 atoms, 5 faces) on 16 vCPUs, summing to 58 min.", "r²SCAN single point, 17 runs: from 9 s (55 atoms, 3×3×3 k-mesh) to 9.6 min (165 atoms, 25 k-points, cell with vacuum) on 16 vCPUs, summing to 55 min.", "r²SCAN single point, 2 runs (55 atoms, 20 k-points): 27 to 32 s each on 4 vCPUs (AMD EPYC).", "r²SCAN relaxation in a fixed cell, 3 runs (cell with vacuum): from 53 s (110 atoms, 4 k-points, 8 steps) to 1.9 min (165 atoms, 4 k-points, 10 steps) on 16 vCPUs (AMD EPYC), summing to 4.4 min.", "r²SCAN single point with band energies, 2 runs: 11 s (55 atoms, 3×3×3 k-mesh, bands at 1 k-point) and 5.7 min (165 atoms, 6 k-points, bands at 12 k-points, cell with vacuum) on 16 vCPUs.", "r²SCAN single point with band energies (55 atoms, 2×2×2 k-mesh, bands at 1 k-point): 14 s on 4 vCPUs (AMD EPYC).", "HSE06 single point (55 atoms, 2×2×2 k-mesh): 27 s on 16 vCPUs (AMD EPYC).", "Together these used 33 vCPU-hours.", "These runs were for 6 cuts of its faces together."]}}